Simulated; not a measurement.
{"material": "BaNi2As2", "space_group": "I4/mmm (139)", "method": "Plane-wave PAW DFT in our DFT code, on a perfect, fully ordered crystal, which may really be disordered, or stable only at another pressure or temperature. The main method, r²SCAN, relaxed it at 0 K within its space group, and searched its primitive cell for a lower electronic or magnetic state. Its Fermi surface is in r²SCAN, PBEsol, LAK (the meta-GGA of Lebeda, Aschebrock and Kümmel), HSE06 and r²SCAN with spin–orbit coupling, all from that structure and any moments, with no further search. Spin–orbit coupling is left out unless it's named. The interpolated bands were cut into sheets at a row of energies, for a thermal mean at 295 K, and Chambers's formula was summed over the electrons' semiclassical orbits on them, without magnetic breakdown. Except in any section on phonons, the scattering isn't calculated. Every state is assumed to have either the same mean free path λ or the same relaxation time, whose size then cancels from the weak-field Hall coefficient.", "definitions": "The Hall tensor R is that of E = (R B) × J, and is negative for electrons. Its mean is a third of its trace. The Hall density is 1/|eR|, from that mean, and counts the carriers only for a single round pocket. ρλ is the resistivity times an equal path, and its mean is that of the mean conductivity. The Hall mobility is the size of the mean R over the mean resistivity, so in an anisotropic metal it mixes directions. It's left out where the anisotropy is extreme, or puts it above the mobility for every choice of axes. The ballistic conductance is per area of the named plane. x lies along a, y in the plane of a and b, and z at right angles to both.", "tests": "Our tests, as shares of a Hall tensor's largest component (or of 0.5e-10 m³/C, if that is more), for assumed scattering: in the main method, finer meshes and sheets moved about 4,000 metals' tensors at 0 K by a median 0.3%, about one in 100 by over 10%, and the worst by 56%. Our own sum over the triangles stands in for the orbits where the usual sheets failed, where ρλ differs over tenfold between directions, or where the tensors at 0 and 295 K lie very far apart. In PBEsol, VASP with BoltzTraP2 repeated 131 cells of up to 8 atoms within a median 2.5% for equal paths and 5% for equal times, though a tenth were over about 20% off, and the worst 73%. The finer settings moved the mean transverse magnetoresistance at 100 T nm by a median 0.3% of itself and up to 20%, where it's over 0.001%. HSE06's k-mesh is twice as coarse as the others', and neither it nor the phonons' meshes were tested.", "lab_check": "Our Hall coefficients missed their lab check, which was fixed beforehand for equal paths. In 15 nonmagnetic compounds at room temperature, two of them silicides and none an aluminide, the main method's differed from the measured ones by a median 59%, with one sign wrong, and 5 of 14 elements' signs were wrong too. For equal times the compounds' differed by 57%, with no sign wrong. With the phonons' own scattering they differed by 39%, with no sign wrong, in the 14 that gave a value. Most of the measurements are of films or were read off figures, and three doubtful ones were left out. Other studies of three of our worst misses, which we looked for only afterwards, differ from those used by up to tenfold and lie nearer to ours, so these figures may overstate our errors up to twofold.", "series": ["Crystals in I4/mmm with 2 As, 2 Ni and 1 X in the primitive cell: Hall coefficients", "Crystals in I4/mmm with 2 As, 1 Ba and 2 X in the primitive cell: Hall coefficients", "Crystals in I4/mmm with 1 Ba, 2 Ni and 2 X in the primitive cell: Hall coefficients"], "doubts": ["Some of these results are doubtful; see the notes after them."], "with_the_phonons'_scattering": "Its phonons weren't calculated, so its stability is unchecked too.", "Hall_coefficient_at_295_K_for_assumed_scattering_1e-10_m3_C": {"r²SCAN": {"equal_mean_free_paths": {"field along a": -0.884, "field along c": 0.485, "mean": -0.428}, "equal_relaxation_times": {"field along a": -0.542, "field along c": -0.385, "mean": -0.49}}, "PBEsol": {"equal_mean_free_paths": {"field along a": -0.916, "field along c": 0.574, "mean": -0.419}, "equal_relaxation_times": {"field along a": -0.763, "field along c": -0.193, "mean": -0.573}}, "LAK": {"equal_mean_free_paths": {"field along a": -0.882, "field along c": 0.47, "mean": -0.431}, "equal_relaxation_times": {"field along a": -0.401, "field along c": -0.471, "mean": -0.424}}, "HSE06": {"equal_mean_free_paths": {"field along a": -0.75, "field along c": 0.476, "mean": -0.341}, "equal_relaxation_times": {"field along a": -0.236, "field along c": -0.62, "mean": -0.364}}, "r²SCAN with spin–orbit coupling": {"equal_mean_free_paths": {"field along a": -0.946, "field along c": 0.48, "mean": -0.471}, "equal_relaxation_times": {"field along a": -0.484, "field along c": -0.463, "mean": -0.477}}}, "its_mean_for_equal_paths": {"sign": "All 5 methods with a value have it negative, though they share that assumption.", "range_across_methods_1e-10_m3_C": 0.13, "as_percent_of_their_mean_size": 31.0}, "from_that_mean": {"r²SCAN": {"sign": "as of electrons", "Hall_density_1e22_per_cm3": 14.6, "Hall_density_per_atom": 2.93, "Hall_mobility_for_each_nm_of_path_cm2_V_s": 0.366}, "PBEsol": {"sign": "as of electrons", "Hall_density_1e22_per_cm3": 14.9, "Hall_density_per_atom": 2.99, "Hall_mobility_for_each_nm_of_path_cm2_V_s": 0.371}, "LAK": {"sign": "as of electrons", "Hall_density_1e22_per_cm3": 14.5, "Hall_density_per_atom": 2.91, "Hall_mobility_for_each_nm_of_path_cm2_V_s": 0.366}, "HSE06": {"sign": "as of electrons", "Hall_density_1e22_per_cm3": 18.3, "Hall_density_per_atom": 3.67, "Hall_mobility_for_each_nm_of_path_cm2_V_s": 0.276}, "r²SCAN with spin–orbit coupling": {"sign": "as of electrons", "Hall_density_1e22_per_cm3": 13.3, "Hall_density_per_atom": 2.66, "Hall_mobility_for_each_nm_of_path_cm2_V_s": 0.401}}, "by_band_in_r²SCAN_for_equal_paths": {"about": "The bands near the Fermi level, upwards in energy, but for those with next to no part. Two that a screw axis sticks together on a face of the zone count as one.", "bands": [{"percent_of_the_conductivity": 12.7, "part_of_the_mean_Hall_coefficient_1e-10_m3_C": 1.29}, {"percent_of_the_conductivity": 42.7, "part_of_the_mean_Hall_coefficient_1e-10_m3_C": -0.96}, {"percent_of_the_conductivity": 26.0, "part_of_the_mean_Hall_coefficient_1e-10_m3_C": -0.366}, {"percent_of_the_conductivity": 18.5, "part_of_the_mean_Hall_coefficient_1e-10_m3_C": -0.388}]}, "magnetoresistance": {"about": "The rise of the resistivity in a field, in % and to no finer than 0.001, for equal paths. It depends only on the field times the path. A mean is over fields and currents along x, y and z. These values have no lab check.", "transverse_mean": {"r²SCAN": {"100 T nm": 1.1, "1000 T nm": 37.0}, "PBEsol": {"100 T nm": 1.1, "1000 T nm": 36.0}, "LAK": {"100 T nm": 1.1, "1000 T nm": 36.0}, "HSE06": {"100 T nm": 1.1, "1000 T nm": 32.0}, "r²SCAN with spin–orbit coupling": {"100 T nm": 0.95, "1000 T nm": 36.0}}, "longitudinal_mean": {"r²SCAN": {"100 T nm": 0.25, "1000 T nm": 9.2}, "PBEsol": {"100 T nm": 0.26, "1000 T nm": 8.6}, "LAK": {"100 T nm": 0.26, "1000 T nm": 9.7}, "HSE06": {"100 T nm": 0.32, "1000 T nm": 11.0}, "r²SCAN with spin–orbit coupling": {"100 T nm": 0.22, "1000 T nm": 9.3}}, "in_r²SCAN_at_100_T_nm": {"field along x": {"current along x": 0.16, "current along y": 0.26, "current along z": 2.5}, "field along y": {"current along x": 0.26, "current along y": 0.16, "current along z": 2.5}, "field along z": {"current along x": 0.56, "current along y": 0.56, "current along z": 0.44}}}, "Fermi_surface": {"r²SCAN": {"rho_lambda_1e-16_ohm_m2": {"along a": 8.96, "along c": 29.5, "mean": 11.7}, "mean_speed_1e5_m_s": 4.96, "ballistic_conductance_1e15_S_m2": {"(001)": 0.31, "(100)": 0.751, "(110)": 0.747, "(101)": 0.728, "(111)": 0.734}}, "PBEsol": {"rho_lambda_1e-16_ohm_m2": {"along a": 8.88, "along c": 24.8, "mean": 11.3}, "mean_speed_1e5_m_s": 4.82, "ballistic_conductance_1e15_S_m2": {"(001)": 0.349, "(100)": 0.761, "(110)": 0.762, "(101)": 0.742, "(111)": 0.751}}, "LAK": {"rho_lambda_1e-16_ohm_m2": {"along a": 9.0, "along c": 30.4, "mean": 11.8}, "mean_speed_1e5_m_s": 4.97, "ballistic_conductance_1e15_S_m2": {"(001)": 0.305, "(100)": 0.748, "(110)": 0.741, "(101)": 0.725, "(111)": 0.728}}, "HSE06": {"rho_lambda_1e-16_ohm_m2": {"along a": 9.41, "along c": 33.0, "mean": 12.4}, "mean_speed_1e5_m_s": 6.27, "ballistic_conductance_1e15_S_m2": {"(001)": 0.289, "(100)": 0.719, "(110)": 0.705, "(101)": 0.697, "(111)": 0.692}}, "r²SCAN with spin–orbit coupling": {"rho_lambda_1e-16_ohm_m2": {"along a": 8.99, "along c": 30.1, "mean": 11.7}, "mean_speed_1e5_m_s": 4.92, "ballistic_conductance_1e15_S_m2": {"(001)": 0.306, "(100)": 0.747, "(110)": 0.745, "(101)": 0.724, "(111)": 0.731}}}, "at_0_K": {"Hall_coefficient_1e-10_m3_C": {"r²SCAN": {"equal_mean_free_paths": {"field along a": -0.873, "field along c": 0.496, "mean": -0.417}, "equal_relaxation_times": {"field along a": -0.591, "field along c": -0.37, "mean": -0.517}}}, "largest_change_of_a_component_with_finer_meshes_and_sheets_in_r²SCAN": {"equal_mean_free_paths": {"1e-10_m3_C": 0.001, "percent_of_the_largest_component": 0.1}, "equal_relaxation_times": {"1e-10_m3_C": 0.002, "percent_of_the_largest_component": 0.3}}}, "copper_calculated_likewise": {"Hall_coefficient_at_295_K_1e-10_m3_C": {"with_the_phonons'_scattering": {"r²SCAN": -0.399, "PBEsol": -0.389, "RPBE": -0.477}, "equal_mean_free_paths": {"r²SCAN": -0.357, "PBEsol": -0.358, "LAK": -0.35, "HSE06": -0.375}, "equal_relaxation_times": {"r²SCAN": -0.452, "PBEsol": -0.453, "LAK": -0.444, "HSE06": -0.472}}, "transverse_magnetoresistance_at_100_T_nm_percent": {"r²SCAN": 0.027, "PBEsol": 0.027, "LAK": 0.027, "HSE06": 0.028}}, "structure_in_r²SCAN": {"conventional_cell": {"lengths_A": [4.0904, 4.0904, 11.998], "angles_deg": [90.0, 90.0, 90.0]}, "primitive_vectors_A": [[-2.0452, 2.0452, 5.999], [2.0452, -2.0452, 5.999], [2.0452, 2.0452, -5.999]], "fractional_sites": [["Ba", 0.0, 0.0, 0.0], ["Ni", 0.75, 0.25, 0.5], ["Ni", 0.25, 0.75, 0.5], ["As", 0.3444, 0.3444, 0.0], ["As", 0.6556, 0.6556, 0.0]]}, "notes_on_the_results": {"doubts": ["In HSE06 the program warned of a possible lower state, with a gap or unpaired spins, though true metals can get that warning too. None was searched for.", "For a field along at least one axis, the Hall coefficient's sign depends on the scattering.", "In r²SCAN its bands' parts of the mean Hall coefficient for equal paths nearly cancel, so unequal scattering could change even its sign.", "In r²SCAN its ρλ differs 3.3-fold between directions, so a polycrystal's Hall coefficient can lie far from this mean."]}, "run_times": ["r²SCAN relaxation of the crystal, with a search for lower electronic states, in our DFT code (5 atoms): 303 s on 32 vCPUs (AMD EPYC).", "r²SCAN Fermi sheets at 295 K, with their orbits in a magnetic field, in our DFT code (5 atoms): 393 s on 16 vCPUs (Intel Xeon).", "r²SCAN Fermi sheets at 0 K, with their orbits in a magnetic field, in our DFT code, 2 runs (5 atoms): 38 to 63 s each on 16 vCPUs (AMD EPYC, AMD EPYC 9755).", "PBEsol Fermi sheets at 295 K, with their orbits in a magnetic field, in our DFT code (5 atoms): 118 s on 16 vCPUs (AMD EPYC).", "LAK Fermi sheets at 295 K, with their orbits in a magnetic field, in our DFT code (5 atoms): 253 s on 16 vCPUs (Intel Xeon).", "HSE06 Fermi sheets at 295 K, with their orbits in a magnetic field, in our DFT code (5 atoms): 258 s on 16 vCPUs (Intel Xeon).", "r²SCAN with spin–orbit coupling Fermi sheets at 295 K, with their orbits in a magnetic field, in our DFT code (5 atoms): 179 s on 16 vCPUs (Intel Xeon)."]}